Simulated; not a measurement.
{"formula": "TiAl", "space_group": "P4/mmm", "property": "dilute substitutional solute", "of": {"solute": "Ru"}, "method": {"name": "r²SCAN supercell, relaxed in a fixed cell and corrected for its strain", "program": "dft", "known_error": "In pure non-magnetic metals, plain r²SCAN missed 22 measured heats of solution by 0.13 eV on average and up to 0.5, 32 changes of volume by 0.6 Å³ and up to 3.8, with transition metals' the worst, and 18 bindings with a vacancy by 0.07 eV and up to 0.2, and all three heats at saturation were 0.3 to 0.7 eV too high; no compound was checked; no magnet was checked in this functional."}, "notes": ["Those differ slightly, which adds to the error of any difference between the runs, and can by itself fail a check.", "One atom of Ru took the place of one of Al or Ti in an antiferromagnetic supercell of 48 atoms that repeats every 9.4 Å, and the atoms were relaxed in the fixed cell. Each of two unlike sites was calculated.", "No site between the atoms was calculated. Each relaxation kept its starting symmetry, so a lower form with less would have been missed. Zero-point motion and the entropy of vibrations are left out."], "caution": "The crystal's structure or ground state is in some doubt; see the notes after the results.", "values": {"replaces": "Al", "heat_of_solution_from_its_element_eV": -0.97, "chemical_potential_of_the_replaced_atom_for_that_heat_from_its_element_eV": -0.74, "heat_of_solution_at_saturation_eV": 0.56, "change_of_volume_Å3_per_solute_atom": -3.9}, "structure": {"cell": {"a": 2.81, "c": 4.075}, "sites": [["Ti", "1a", 0, 0, 0], ["Al", "1d", 0.5, 0.5, 0.5]], "relaxed_in": "r²SCAN", "starting_structure": "a calculated one from the Materials Project"}, "ground_state": {"method": "r²SCAN", "program": "dft", "energy_above_hull_meV_per_atom": 0, "magnetic_order": "antiferromagnetic", "kind_of_order_is_decided_in_this_method": false}, "notes_on_the_results": {"notes": ["Its heat of solution on Al is −0.97 eV, counted from hcp Ru (space group P6_3/mmc), so dissolving it gives off heat. That is for the growth of the host that favours the solute most, with a chemical potential, counted from the element at 0 K, of −0.74 eV for Al, in equilibrium with solid Ti₃Al from the Materials Project. It would be −0.34 eV on Ti, in the growth that favours each. So those differences aren't site preferences. In a growth in which the host is poorest in Al, the Ru prefers the site of Al to that of Ti by 0.86 eV. In a growth in which the host is poorest in Ti, the Ru prefers the site of Al to that of Ti by 0.41 eV. At saturation the heat on Al is 0.56 eV, with chemical potentials, counted from the elements at 0 K, of −1.36 eV for Ru and −0.57 eV for Al, in equilibrium with solid TiRu from the Materials Project. The higher that is, the less dissolves.", "Relaxing moves the nearest atoms: 4 Al by 0.04 Å inwards on average; 8 Ti by 0.05 Å inwards on average. By the cell's stress and the host's bulk modulus, each atom of Ru would shrink the crystal by 3.9 Å³, or 24% of a mean atom's volume. The Ru has next to no moment.", "The remaining notes are on the crystal's structure and ground state.", "The magnetic order is undecided, since the lowest states are too close to rank with confidence. Only some starts reach its moments, and DFT often gives such a metal moments that the real one lacks, so this one's may not be real."]}, "run_times": {"this_property": ["Choice of a supercell: 3 s on 16 vCPUs (AMD EPYC).", "r²SCAN single point, 8 runs (spin-polarised): from 29 s (4 atoms, 2,520 k-points) to 7.2 min (48 atoms, 210 k-points) on 16 vCPUs (AMD EPYC), summing to 18 min.", "r²SCAN relaxation in a fixed cell, 4 runs (48 atoms, 3×3×3 k-mesh, spin-polarised): from 68 s (4 steps) to 2.5 min (2 steps) on 16 vCPUs (AMD EPYC), summing to 7.6 min.", "r²SCAN relaxation in a fixed cell, with its SCF unconverged (48 atoms, 3×3×3 k-mesh, spin-polarised): 16 min on 16 vCPUs (AMD EPYC).", "r²SCAN relaxation in a fixed cell (48 atoms, 3×3×3 k-mesh, spin-polarised, 5 steps): 39 min on 32 vCPUs (AMD EPYC).", "r²SCAN single point (48 atoms, 210 k-points, spin-polarised): 3.7 h on 16 vCPUs (AMD EPYC).", "Together these used 90 vCPU-hours.", "Its runs, timed or not, include those on the perfect crystal, but not any shared ones behind its elements' energies and its competing phases."]}}